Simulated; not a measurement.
{"formula": "SmMn2O5", "space_group": "Pbam", "property": "electric field gradients and quadrupole couplings", "method": {"name": "r²SCAN+U (U = 1.7 eV on Mn)", "program": "our DFT code", "known_error": "In our tests on 74 crystals, none a known magnet or with a U, 83 quadrupole couplings lay typically 10% from the measured ones, but small ones can be far off, and in four salts with nearly degenerate d orbitals Fe's Mössbauer splittings were mostly 1.6 to 3 times too large."}, "notes": ["The gradients are for atoms at rest. Vzz is the tensor's principal value of largest size. A coupling is the size of eQVzz/h, for the isotope's tabulated quadrupole moment Q (Stone, IAEA, INDC(NDS)-0833, 2021). A site's number counts its element's sites in the structure's order.", "Any hyperfine field from the 4f moments of Sm is left out.", "The remaining notes are on the crystal's structure and ground state.", "Sm is calculated as trivalent, with its 4f electrons held in the core, so their moment and levels are left out. Its PAW file is pslibrary's, regenerated with an added f projector that was set by agreement with VASP.", "Sm's empty 4f level may really lie below the conduction band, and narrow the gap.", "In our tests on oxides, the gap in r²SCAN with a U missed measured ones by 0.5 eV on average, and was about as often too wide as too narrow.", "r²SCAN+U can choose the wrong magnetic order, or give one to a crystal that really has none."], "caution": "Some of these results are doubtful; see the notes after them.", "values": {"sites": {"Sm": {"Vzz_1e21_V_per_m2": null}, "Mn1": {"Vzz_1e21_V_per_m2": -1.13, "asymmetry": 0.88, "Vzz_axis": "at 43° to its shortest bond (to O)", "isotope": "55Mn", "quadrupole_coupling_size_MHz": 9.05, "highest_NQR_line_MHz": 2.44}, "Mn2": {"Vzz_1e21_V_per_m2": 0.28, "asymmetry": 0.55, "isotope": "55Mn", "quadrupole_coupling_size_MHz": 2.21, "highest_NQR_line_MHz": 0.63}, "O1": {"Vzz_1e21_V_per_m2": -3.69, "asymmetry": 0.2, "isotope": "17O", "quadrupole_coupling_size_MHz": 2.28, "highest_NQR_line_MHz": 0.68}, "O2": {"Vzz_1e21_V_per_m2": -5.35, "asymmetry": 0.78, "isotope": "17O", "quadrupole_coupling_size_MHz": 3.31, "highest_NQR_line_MHz": 0.909}, "O3": {"Vzz_1e21_V_per_m2": -10.3, "asymmetry": 0.03, "isotope": "17O", "quadrupole_coupling_size_MHz": 6.38, "highest_NQR_line_MHz": 1.91}, "O4": {"Vzz_1e21_V_per_m2": 6.1, "asymmetry": 0.51, "isotope": "17O", "quadrupole_coupling_size_MHz": 3.78, "highest_NQR_line_MHz": 1.08}}}, "structure": {"cell": {"a": 7.407, "b": 8.589, "c": 5.711}, "sites": [["Sm", "4g", 0.1395, 0.3279, 0], ["Mn", "4e", 0, 0, 0.2565], ["Mn", "4h", 0.0883, 0.6497, 0.5], ["O", "4f", 0, 0.5, 0.2755], ["O", "4g", 0.1592, 0.0531, 0], ["O", "4h", 0.1516, 0.0643, 0.5], ["O", "8i", 0.1006, 0.7941, 0.2467]], "relaxed_in": "r²SCAN+U (U = 1.7 eV on Mn)", "starting_structure": "a calculated one from the Materials Project"}, "ground_state": {"method": "r²SCAN+U", "program": "our DFT code", "energy_above_hull_meV_per_atom": 0, "magnetic_order_without_4f_moments": "antiferromagnetic"}, "notes_on_the_results": {"notes": ["In 10²¹ V/m², Vzz comes out as +11.5 (asymmetry 0.35) at Sm. That isn't given as a value, since the 4f electrons are frozen as a round shell, which leaves out their own gradient.", "By Löwdin's projections, Mn1's d orbitals hold 4.97 electrons, and dxy + dx²−y² − (dxz + dyz)/2 − dz² is +0.02, with z along the axis of Vzz; Mn2's d orbitals hold 5.04 electrons, and dxy + dx²−y² − (dxz + dyz)/2 − dz² is +0.17, with z along the axis of Vzz. These counts move charge from anions to cations, so they compare only between sites with like neighbours, and to about 0.03 electron. A positive imbalance makes Vzz more positive, but uneven p orbitals, which aren't counted, often outweigh it.", "The gradients are those of the magnetic state, whose order, uneven filling of the orbitals or slight distortion can give a site a gradient or an asymmetry that the structure's symmetry forbids. Where it makes a site's atoms differ, the largest is given. Vzz runs from −0.15 to +0.28 at Mn2, from −5.35 to −5.18 at O2 and from −10.3 to −9.4 at O3. An NQR line leaves out the hyperfine field of that order, which would split it.", "Where the asymmetry is near 1, Vzz's sign and axis say little.", "The remaining notes are on the crystal's structure and ground state.", "The electrons with a U may settle in several states, and this is the lowest that a search found in this cell."]}, "run_times": {"this_property": ["Our DFT code, r²SCAN+U single point with electric field gradients (64 atoms, 60 k-points, spin-polarised): 2.1 min on 16 vCPUs (AMD EPYC).", "Our DFT code, r²SCAN+U single point (64 atoms, 60 k-points, spin-polarised): 3.3 min on 16 vCPUs (AMD EPYC).", "Together these used 86 vCPU-minutes."]}}